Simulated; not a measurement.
{"formula": "RbTaN2", "space_group": "I-42d", "property": "relaxed structure and formation energy", "method": {"name": "r²SCAN", "program": "dft", "known_error": "On compounds other than oxides and halides in our tests, it missed measured formation enthalpies by 0.06 eV per atom and volumes by 1.6% on average. Its competing phases and elements may have used any of our builds. Put on one zero, their energies agreed within 0.13 meV per atom in nine of ten, but about one magnetic run in fifty ended in another state."}, "notes": ["A learned potential took the relaxation's first steps, and DFT finished it. No distortion of lower symmetry was looked for, except any that an order of spins or orbitals brings, so the crystal may be unstable against one.", "The values with spin–orbit coupling rest on a further run, with no atom moved. All the others leave it out.", "The hull is built from a list of measured and predicted phases of these elements, in the same method. Most of those were relaxed by a learned potential and then loosely by DFT, which in a few left the potential's cell as it was.", "In our tests the cohesive energies of 22 transition metals missed by 0.4 eV per atom on average, and a compound carries its elements' errors in proportion.", "The formation energy is relative to bcc Rb, bcc Ta and N₂ molecules.", "The gap in r²SCAN is typically 20 to 30% too narrow, by our tests."], "values": {"formation_energy_eV_per_atom": -1.106, "energy_above_hull_meV_per_atom": 0, "cohesive_energy_eV_per_atom": 5.68, "band_gap_eV": 2.81, "gap_is_direct": false, "least_direct_gap_eV": 2.88, "density_g_per_cm3": 6.22, "volume_Å3_per_atom": 19.64, "magnetic_order": "none", "formation_energy_with_spin_orbit_eV_per_atom": -1.103, "band_gap_with_spin_orbit_eV": 2.77, "least_direct_gap_with_spin_orbit_eV": 2.84, "dimensions_of_bonding": 3, "is_polar": false, "nearest_neighbours_Å": {"Ta–N": 1.93, "Rb–N": 3.09}, "neighbours": {"Rb": "8 N (4 at 3.09 and 4 at 3.63 Å) [4 more N at 4.00 Å]", "Ta": "4 N at 1.93 Å [TaN₄ tetrahedron]", "N": "2 Ta at 1.93 Å (148° apart) and 4 Rb (2 at 3.09 and 2 at 3.63 Å)"}, "shortest_distances_of_other_pairs_Å": {"Rb–Rb": 3.71, "Rb–Ta": 3.71, "Ta–Ta": 3.71}, "lowest_mixture_of_other_formulas": [{"formula": "Ta3N5", "space_group": "Cmcm", "share_of_atoms": 0.667, "formation_energy_eV_per_atom": -1.274, "structure_is_from": "the Materials Project"}, {"formula": "Rb", "share_of_atoms": 0.208}, {"formula": "RbN2", "space_group": "Cmcm", "share_of_atoms": 0.125, "formation_energy_eV_per_atom": -0.19, "structure_is_from": "Alexandria"}], "energy_above_that_mixture_meV_per_atom": -233}, "measured": ["Measured on RbTaN2 (Pbca): band gap 2.5 eV (powder, diffuse reflectance)."], "structure": {"cell": {"a": 6.011, "c": 8.696}, "sites": [["Rb", "4a", 0, 0, 0], ["Ta", "4b", 0, 0, 0.5], ["N", "8d", 0.4105, 0.25, 0.125]], "relaxed_in": "r²SCAN", "before_relaxation": {"source": "a calculated one from the Alexandria database", "space_group": "I-42d", "cell": {"a": 6.06, "c": 8.82}, "sites": [["Rb", "4a", 0, 0, 0], ["Ta", "4b", 0, 0, 0.5], ["N", "8d", 0.4124, 0.25, 0.125]]}}, "notes_on_the_results": {"notes": ["Through its 4 N, Ta shares corners with 4 Ta (Ta–N–Ta 148°). That count leaves out Rb.", "Another structure of this formula, one from the Materials Project in space group Pbca, lies 4 meV per atom below the crystal, which counts as a tie, and has nearly the same volume.", "The relaxed crystal is itself among the listed phases, one built by analogy with a form of CsTaN₂.", "No moments survive from a start with parallel spins.", "The band gap is indirect, from Γ to a point near k = (0, 0, 0.33). At their nearest, the two edges' k-points lie 0.24 Å⁻¹ apart. The least direct gap lies at Γ. Here k is in the reciprocal axes of the conventional cell."]}, "run_times": {"relaxation_and_ground_state": ["The learned potential PET-MAD, first guess at the structure, which DFT may not use (8 atoms): 11 s on 4 vCPUs (Intel Xeon).", "r²SCAN single point, 3 runs (8 atoms): from 8 s (75 k-points) to 23 s (75 k-points, spin-polarised) on 4 vCPUs (Intel Xeon), summing to 43 s.", "r²SCAN relaxation (8 atoms, 75 k-points, 5 steps): 12 s on 4 vCPUs (Intel Xeon).", "r²SCAN single point with band energies, 2 runs (8 atoms, 75 k-points): 19 s (bands at 9 k-points) and 35 s (bands at 60 k-points) on 4 vCPUs (Intel Xeon).", "r²SCAN+SOC single point with band energies (8 atoms, 75 k-points, bands at 9 k-points): 22 s on 4 vCPUs (Intel Xeon).", "Together these used 9.5 vCPU-minutes."]}}